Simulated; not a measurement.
{"formula": "KNaPdH4", "space_group": "I-4m2", "property": "effective masses", "method": {"name": "r²SCAN without spin–orbit coupling or phonons, as the bare bands' conductivity masses, averaged over each edge's carriers at 300 K", "program": "The DFT code and BoltzTraP2 26.3.1", "known_error": "We have no test on bands as narrow as its holes', whose masses depend strongly on the functional, and whose real carriers often hop as small polarons, while in our tests the electrons' masses of 12 semiconductors were 8% off HSE06's."}, "notes": ["A carrier's mass is the harmonic mean over directions.", "The distance to the next band is the least at one k-point, among the states within 0.1 eV of the edge.", "Coordinates of k are in the reciprocal axes of the conventional cell.", "The remaining notes are on the crystal's structure and ground state.", "The gap in r²SCAN is typically 20 to 30% too narrow, by our tests."], "values": {"electron_mass_mₑ": 0.66, "electron_masses_by_direction_mₑ": {"in the ab plane": 0.71, "along c": 0.57}, "electron_density_of_states_mass_mₑ": 0.66, "effective_density_of_conduction_states_at_300_K_per_cm3": 1.3e+19, "conduction_bottom_at": "zone-boundary point k = (0, 0, 1)", "distance_to_the_next_conduction_band_eV": 1.84, "hole_mass_mₑ": 4.3, "hole_masses_by_direction_mₑ": {"in the ab plane": 15, "along c": 1.8}, "hole_density_of_states_mass_mₑ": 8.2, "effective_density_of_valence_states_at_300_K_per_cm3": 5.9e+20, "valence_top_at": "zone-boundary point k = (0, 0, 1)", "distance_to_the_next_valence_band_eV": 0.49}, "structure": {"cell": {"a": 5.591, "c": 7.182}, "sites": [["K", "2a", 0, 0, 0], ["Na", "2b", 0, 0, 0.5], ["Pd", "2c", 0, 0.5, 0.25], ["H", "8h", 0.2079, 0.7079, 0.25]], "relaxed_in": "r²SCAN", "starting_structure": "a calculated one from the Open Quantum Materials Database"}, "ground_state": {"method": "r²SCAN", "program": "dft", "energy_above_hull_meV_per_atom": 29, "magnetic_order": "none"}, "run_times": {"this_property": ["r²SCAN single point with band energies, 3 runs (7 atoms, 72 k-points): from 6 s (bands at 59 k-points) to 12 s (bands at 110 k-points) on 4 vCPUs, summing to 29 s.", "r²SCAN single point with band energies, 2 runs (7 atoms, 72 k-points, bands at 320 k-points): 12 to 17 s each on 16 vCPUs (Intel Xeon).", "BoltzTraP2, band interpolation and Boltzmann transport (7 atoms, 2 bands, 323 irreducible k-points): 6 s on 4 vCPUs (AMD EPYC).", "Together these used 10 vCPU-minutes."]}}